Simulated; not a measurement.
{"formula": "Y2Co12P7", "space_group": "P-6", "property": "magnetocrystalline anisotropy and orbital moments", "method": {"name": "r²SCAN with spin–orbit coupling, in the projected form, by second variation, summed by tetrahedra, without the spins' canting", "program": "dft", "known_error": "On 20 ferromagnetic metals in our tests, given their measured structures and orders, it had the measured easy direction for 16 and the anisotropy constant within a factor of two for 10, but another order can reverse its sign. r²SCAN has no unique form for spins that can tilt. On 60 random magnets with small cells, in the DFT code but with smearing, older PAW data and coarser k-meshes, the spin–orbit part in its multicollinear form, which we trust less, differed from the projected form's by a median of 21%, and had the other sign for 6."}, "notes": ["The anisotropy is for 0 K, and includes the dipolar energy. We haven't tested the orbital moments against measurements.", "An element's sites are numbered as they come in the structure.", "The remaining notes are on the crystal's structure and ground state.", "r²SCAN can give a metal moments that are too large, or that the real one lacks, and can choose the wrong order."], "values": {"anisotropy_constant_MJ_per_m3": -0.055, "anisotropy_energy_meV_per_magnetic_atom": -0.0094, "easy_plane_at_right_angles_to": "c", "direction_is_clear_of_the_k_point_error": true, "field_that_turns_it_out_of_the_plane_T": 0.32, "spin_magnetisation_T": 0.43, "orbital_moments_μB": {"spins along c": {"Y2": -0.002, "Co1": 0.014, "Co2": 0.003, "Co3": 0.002, "Co4": 0.039, "P1": 0.001}, "spins along a": {"Y2": -0.003, "Co1": 0.028, "Co2": 0.009, "Co3": 0.007, "Co4": 0.042, "P1": -0.002}}}, "measured": ["Measured: saturation moment per atom 0.1762 μB (powder, 1.4 K, pulsed-field magnetisation up to 56 T)."], "structure": {"cell": {"a": 8.904, "c": 3.633}, "sites": [["Y", "1a", 0, 0, 0], ["Y", "1d", "1/3", "2/3", 0.5], ["Co", "3j", 0.0943, 0.393, 0], ["Co", "3j", 0.3933, 0.2144, 0], ["Co", "3k", 0.05, 0.7652, 0.5], ["Co", "3k", 0.5474, 0.1214, 0.5], ["P", "1e", "2/3", "1/3", 0], ["P", "3j", 0.0779, 0.6346, 0], ["P", "3k", 0.2632, 0.0421, 0.5]], "relaxed_in": "r²SCAN", "starting_structure": "a calculated one from the Materials Cloud three-dimensional crystals database, as copied in the data set Massive Atomic Diversity"}, "ground_state": {"method": "r²SCAN", "program": "dft", "energy_above_hull_meV_per_atom": 0, "magnetic_order": "ferromagnetic"}, "notes_on_the_results": {"notes": ["Spin–orbit coupling is added to the collinear state by second variation. In r²SCAN the spin moments within atomic spheres are Co1 0.83, Co2 0.61, Co3 0.47, Co4 1.44 μB. The magnetic atoms are taken to be those of Co1, Co2 and Co4.", "The spins lie in the plane at right angles to c. Along c they cost 0.0094 meV per magnetic atom more, so K = −0.055 MJ/m³, to within about 0.018 from the k-points and how they are summed.", "In meV per magnetic atom, the energy along a less that along c is made of −0.0125 from spin–orbit coupling in second variation with smearing, +0.0016 from removing the smearing and +0.0014 from the dipolar fields between the atoms (without a sample's shape). Half the change in each element's spin–orbit energy is Y +0.0041, Co −0.0144, P −0.0018. That splits what two elements cause together equally between them, and would add up to the first part if second order were exact.", "Orbital moments are means over a site's atoms, projected on orthogonalised (Löwdin) atomic orbitals, in second variation, and positive where parallel to the atom's spin.", "As a magnet it has no easy axis, and so no magnetic hardness.", "The dipolar part is summed over the spin density of the run without spin–orbit coupling. It leaves out each atom's field on itself, taking an atom to be all the points that lie nearest to it. With touching spheres as the atoms, it would be +0.0015 meV per magnetic atom, in place of +0.0014.", "In its projected form, r²SCAN sees the spin density only along the direction that is being tested, so a tilt of the spins away from that direction has no exchange field. Symmetry lets the spins cant when they lie along some of these directions. The projected form leaves out the energy of that canting, which can exceed the whole anisotropy, and reverse its sign.", "The finest k-mesh has 2,000 points. The directions' energies are summed on it by tetrahedra, which have no smearing but converge more slowly with the k-mesh. The density, the spin and orbital moments and the elements' shares have a Gaussian smearing of 0.1 eV. The PAW data and the cutoff, of 561 eV, are the defaults of the DFT code."]}, "run_times": {"this_property": ["r²SCAN single point (21 atoms, 250 k-points, spin-polarised): 46 s on 8 vCPUs (Intel Xeon).", "NumPy and SciPy, dipolar sum over the spin density: 9 s on 8 vCPUs (Intel Xeon).", "r²SCAN single point with force-theorem magnetic anisotropy, continued from the converged state (21 atoms, 250 k-points, 2,000-point k-mesh for the non-self-consistent bands, spin-polarised): 12 min on 8 vCPUs (Intel Xeon).", "Together these used 1.7 vCPU-hours."]}}